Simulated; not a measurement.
{"formula": "Ti13Si3", "space_group": "Pmm2", "property": "electric field gradients and quadrupole couplings", "method": {"name": "r²SCAN", "program": "dft", "known_error": "In our tests on 74 crystals, none a known magnet or with a U, 83 quadrupole couplings lay typically 10% from the measured ones, but small ones can be far off, and in four salts with nearly degenerate d orbitals Fe's Mössbauer splittings were mostly 1.6 to 3 times too large."}, "notes": ["The gradients are for atoms at rest. Vzz is the tensor's principal value of largest size. A coupling is the size of eQVzz/h, for the isotope's tabulated quadrupole moment Q (Stone, IAEA, INDC(NDS)-0833, 2021). A site's number counts its element's sites in the structure's order.", "The gradients are those of the magnetic state, whose order, uneven filling of the orbitals or slight distortion can give a site a gradient or an asymmetry that the structure's symmetry forbids. Where it makes a site's atoms differ, the largest is given. An NQR line leaves out the hyperfine field of that order, which would split it.", "The remaining notes are on the crystal's structure and ground state.", "r²SCAN can give a metal moments that are too large, or that the real one lacks, and can choose the wrong order."], "caution": "Some of these results are doubtful; see the notes after them.", "values": {"sites": {"Ti1": {"Vzz_1e21_V_per_m2": 3.28, "asymmetry": 0.37, "Vzz_axis": "along a", "isotope": "49Ti", "quadrupole_coupling_size_MHz": 19.6, "highest_NQR_line_MHz": 4.14}, "Ti2": {"Vzz_1e21_V_per_m2": 2.77, "asymmetry": 0.18, "Vzz_axis": "along b (towards a neighbouring Si)", "isotope": "49Ti", "quadrupole_coupling_size_MHz": 16.5, "highest_NQR_line_MHz": 3.53}, "Ti3": {"Vzz_1e21_V_per_m2": -1.36, "asymmetry": 0.35, "Vzz_axis": "along b (towards a neighbouring Ti)", "isotope": "49Ti", "quadrupole_coupling_size_MHz": 8.11, "highest_NQR_line_MHz": 1.72}, "Ti4": {"Vzz_1e21_V_per_m2": -1.41, "asymmetry": 0.89, "Vzz_axis": "along c", "isotope": "49Ti", "quadrupole_coupling_size_MHz": 8.43, "highest_NQR_line_MHz": 1.66}, "Ti5": {"Vzz_1e21_V_per_m2": 2.62, "asymmetry": 0.75, "Vzz_axis": "along b (towards a neighbouring Si)", "isotope": "49Ti", "quadrupole_coupling_size_MHz": 15.6, "highest_NQR_line_MHz": 3.14}, "Ti6": {"Vzz_1e21_V_per_m2": -2.05, "asymmetry": 0.37, "Vzz_axis": "towards a neighbouring Ti", "isotope": "49Ti", "quadrupole_coupling_size_MHz": 12.2, "highest_NQR_line_MHz": 2.59}, "Ti7": {"Vzz_1e21_V_per_m2": 2.69, "asymmetry": 0.52, "Vzz_axis": "along its bonds to Si and Ti", "isotope": "49Ti", "quadrupole_coupling_size_MHz": 16.0, "highest_NQR_line_MHz": 3.34}, "Ti8": {"Vzz_1e21_V_per_m2": -2.39, "asymmetry": 0.31, "Vzz_axis": "at 56° to its shortest bond (to Ti)", "isotope": "49Ti", "quadrupole_coupling_size_MHz": 14.3, "highest_NQR_line_MHz": 3.03}, "Ti9": {"Vzz_1e21_V_per_m2": 3.61, "asymmetry": 0.88, "Vzz_axis": "towards a neighbouring Si", "isotope": "49Ti", "quadrupole_coupling_size_MHz": 21.6, "highest_NQR_line_MHz": 4.24}, "Si1": {"Vzz_1e21_V_per_m2": 1.3, "asymmetry": 0.56}, "Si2": {"Vzz_1e21_V_per_m2": -1.01, "asymmetry": 0.25}, "Si3": {"Vzz_1e21_V_per_m2": -1.63, "asymmetry": 0.91}}}, "structure": {"cell": {"a": 4.514, "b": 6, "c": 9.447}, "sites": [["Ti", "1a", 0, 0, 0], ["Ti", "1a", 0, 0, 0.4707], ["Ti", "1b", 0, 0.5, -0.0226], ["Ti", "1c", 0.5, 0, 0.1948], ["Ti", "1d", 0.5, 0.5, 0.679], ["Ti", "2g", 0, 0.2324, 0.7273], ["Ti", "2g", 0, 0.2787, 0.237], ["Ti", "2h", 0.5, 0.2347, 0.9222], ["Ti", "2h", 0.5, 0.274, 0.4269], ["Si", "1b", 0, 0.5, 0.4977], ["Si", "1c", 0.5, 0, 0.6595], ["Si", "1d", 0.5, 0.5, 0.1616]], "relaxed_in": "r²SCAN", "starting_structure": "a guess, made by putting other elements into another crystal's structure, and relaxing or resizing it with learned potentials"}, "ground_state": {"method": "r²SCAN", "program": "dft", "energy_above_hull_meV_per_atom": 77, "magnetic_order": "ferrimagnetic", "kind_of_order_is_decided_in_this_method": false}, "notes_on_the_results": {"notes": ["At Si1, Si2 and Si3, a coarser mesh of k-points may change the gradient by up to a quarter, or by 0.04 × 10²¹ V/m² where it is small.", "Where the asymmetry is near 1, Vzz's sign and axis say little."]}, "run_times": {"this_property": ["r²SCAN single point with electric field gradients, 2 runs (16 atoms, spin-polarised): 1.9 min (360 k-points) and 3.9 min (720 k-points) on 16 vCPUs (AMD EPYC)."]}}